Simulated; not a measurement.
{"formula": "PtRhSbO6", "space_group": "P-31c", "property": "band gap under pressure", "method": {"name": "r²SCAN, from cells of slightly less and more volume with the shape and atoms relaxed, at 0 K", "program": "dft", "known_error": "In our tests of r²SCAN on nine mostly stiff crystals without moments, the gap's dE/d ln V was on average 1.0 eV from the measured one and its dE/dP 7 meV per GPa, though a soft crystal's error per GPa can be many times that."}, "notes": ["The slopes leave out spin–orbit coupling, which can change them."], "caution": "The crystal's structure or ground state is in some doubt; see the notes after the results.", "structure": {"cell": {"a": 5.143, "c": 8.589}, "sites": [["Pt", "2c", "1/3", "2/3", 0.25], ["Rh", "2b", 0, 0, 0], ["Sb", "2d", "2/3", "1/3", 0.25], ["O", "12i", 0.0029, 0.3452, 0.6256]], "relaxed_in": "r²SCAN", "starting_structure": "a calculated one from the Alexandria database"}, "values": {"gap_slope_with_pressure_meV_per_GPa": 13.3, "gap_slope_with_log_volume_eV": -2.68, "least_direct_gap_slope_with_log_volume_eV": -2.63, "hydrostatic_bulk_modulus_GPa": 202}, "ground_state": {"method": "r²SCAN", "program": "dft", "energy_above_hull_meV_per_atom": 89, "band_gap_eV": 0.8, "band_gap_with_spin_orbit_eV": 0.8, "magnetic_order": "none"}, "notes_on_the_results": {"notes": ["With 2% less and more volume (steps of 0.02 in ln V), and the shape and atoms relaxed, the pressure changes by +4.23 and −3.84 GPa, which is a bulk modulus of 202 GPa. Each 1% of volume changes a by 0.19% and c by 0.62%.", "The r²SCAN gap changes by +55 meV when squeezed and by −52 meV when stretched, so dE/d ln V is −2.68 eV and dE/dP is 13.3 meV per GPa.", "The least direct gap changes by +54 meV when squeezed and by −52 meV when stretched, so its dE/d ln V is −2.63 eV and its dE/dP is 13.1 meV per GPa.", "The remaining notes are on the crystal's structure and ground state.", "In our tests on compounds of Rh, Ir, Pd, Pt or Au with oxygen or a halogen, so narrow a gap in r²SCAN was typically 45 to 65% narrower than HSE06's, which may itself be too wide."]}, "run_times": {"this_property": ["r²SCAN relaxation in a fixed cell, 5 runs (18 atoms, 245 k-points): from 8 s (1 step) to 17 s (4 steps) on 16 vCPUs (AMD EPYC), summing to 57 s.", "r²SCAN single point with band energies, 3 runs (18 atoms, 144 k-points, bands at 29 k-points): 14 to 15 s each on 4 vCPUs (AMD EPYC), summing to 43 s.", "Together these used 18 vCPU-minutes."]}}